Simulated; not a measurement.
{"material": "amorphous SiO₂/largely crystalline HfO₂ with an oxide layer of 75% Zr and 25% Al", "family": "dipole layers between amorphous silica and largely crystalline hafnia", "design": {"dopant": "Zr", "codopant": "Al", "share": 25}, "added_cations_1e14_per_cm2": {"Al": 1.81, "Zr": 5.44}, "method": "Learned potentials made this structure. NEP89 quenched the two films, and PET-MAD relaxed them, and then, with every mass set to 25 u, melted the middle of the stack at 5000 K, held it at 3200 K for 4.5 ps, cooled it to 1400 K in 9 ps and then to 100 K, and relaxed it. r²SCAN at 500 eV (PAW, Γ point, dipole correction) then relaxed it for up to 12 steps, towards 0.12 eV/Å. Atoms tagged 0 stayed where the potentials put them, and those tagged 2 moved as one body. The undoped stacks' and crystalline oxides' values were calculated beforehand in the DFT code, with the same PAW files. A threshold shift is the vacuum step of a blank, which is the same stack with a layer of HfO₂, less this stack's.", "check_against_measurements": "This method missed its check: for six elements, differences between mean shifts were 0.32 V off, where 0.25 was allowed and predicting no change gives 0.44. That supports a large change's direction, and not its size. The other quantities are unchecked. Measured with Al alone, in other stacks: +40 mV for each 10¹⁴/cm² (Suarez-Segovia et al., IEEE Electron Device Letters), and +0.12 V for 0.56 nm of its oxide (Zheng et al., IEEE Transactions on Electron Devices, 2022). No measured shift was compared for Zr.", "limits": "There is no silicon channel, gate metal or fixed charge, and the layer was put at the interface by hand. The potentials have no explicit long-range electrostatics. PET-MAD's energies favour large dipoles more than r²SCAN's do, so it probably exaggerates differences between layers. The slab's free faces can set its gap. The melt's height is fixed by an assumed volume for each oxide, which the added thickness mostly repeats.", "note": "This is one small glass. Its step scatters from glass to glass by 0.6 to 1.2 V, depending on the layer, so only the mean of many is a prediction. A state's shares are as the DFT code divides it among the atoms, and another division would give other shares.", "zero_of_the_shifts": "The blank only adds HfO₂ to HfO₂, which should shift nothing, yet its vacuum step lies 0.26 ± 0.05 V from that of the stack with no layer, for an unknown cause. So the zero of these shifts is unsure by about that much, and those from the blank were mostly more negative than the measured ones. This layer's mean shift is negative from the blank and positive from the stack with no layer, so the calculation doesn't show which way it moves a threshold.", "threshold_shift_of_all_cells_V": {"mean": -0.049, "standard_error": 0.066, "cells": 128, "mean_from_the_stack_with_no_layer": 0.216}, "r2SCAN": {"vacuum_step_hafnia_less_silica_eV": -1.777, "slab_gap_eV": 3.918, "highest_filled_state_shares": {"O": 0.95, "Si": 0.0, "Hf": 0.02, "Zr": 0.02, "Al": 0.01}, "lowest_empty_state_shares": {"O": 0.39, "Si": 0.0, "Hf": 0.28, "Zr": 0.34, "Al": 0.0}, "threshold_shift_V": 0.152, "largest_force_left_eV_per_angstrom": 0.045, "dopants": {"Al": {"effective_coordination_number": 3.93, "oxygen_bond_angstrom": 1.767, "share_of_its_oxygens_on_Si": 0.62, "share_of_its_oxygens_on_Hf": 0.25}, "Zr": {"effective_coordination_number": 5.34, "oxygen_bond_angstrom": 2.076, "share_of_its_oxygens_on_Si": 0.32, "share_of_its_oxygens_on_Hf": 0.71}}, "Si_O_Si_bridges": 40, "oxygens_on_one_Si": 17, "O_O_bonds": 0}, "structure_from_the_learned_potentials": {"cell_angstrom": [10.5, 10.5, 29.0], "elements": "O Si O O O O O O O O O O O Si Si Si O O Si Si O O O O Si Si O Si Si O Si O Si O O O O Si O Si Si O O O Si O O O O O Si O O O O O O O Si O Si O Si O O Si Si Si Si O O O O Hf O O O Hf O O O Hf O O Hf O O Hf Hf O O Hf O O O O Hf O O O O Hf Hf O Hf O Hf Hf O Hf O O O Hf O O Hf O O Hf O O O Hf Hf O Hf O O O O Hf Hf O O Hf O O O O O Hf O O O Zr Zr O O O O O O O O O Zr Zr O Al O Al Zr O O Zr O", "tags": "10011000111011110011001000001110011011000111110101101001111000011100110012112122211122112221111112212122222121121222112122112111221221122111222111111111111111111111111", "positions_angstrom": [[7.83, 8.627, 11.689], [8.002, 7.991, 6.061], [7.133, 3.147, 7.432], [8.823, 6.677, 10.13], [2.104, 6.345, 11.095], [8.863, 3.274, 5.524], [6.727, 7.056, 5.674], [1.797, 2.548, 8.511], [0.354, 8.726, 11.348], [1.498, 0.673, 12.883], [3.374, 8.038, 9.816], [3.029, 1.208, 6.597], [9.634, 0.487, 11.804], [6.346, 8.208, 11.206], [9.746, 3.584, 11.677], [3.448, 5.092, 15.088], [7.755, 9.486, 5.399], [6.931, 1.698, 5.175], [5.39, 1.842, 13.307], [2.931, 0.026, 12.35], [6.109, 5.636, 7.807], [7.339, 0.576, 7.535], [10.45, 3.16, 10.31], [2.779, 5.827, 8.412], [5.842, 5.8, 6.22], [6.678, 1.872, 8.302], [9.803, 2.257, 7.98], [6.895, 0.259, 5.976], [4.056, 9.504, 9.786], [3.827, 4.103, 16.316], [1.259, 6.138, 16.708], [10.271, 7.116, 8.192], [10.006, 3.238, 6.661], [0.5, 0.571, 9.684], [8.478, 7.229, 13.905], [5.298, 10.439, 5.979], [6.708, 4.438, 10.147], [6.903, 3.034, 10.921], [10.113, 4.796, 7.107], [2.876, 5.554, 6.813], [8.895, 7.682, 8.85], [7.204, 1.921, 9.795], [8.212, 3.176, 11.85], [5.485, 9.444, 10.575], [10.126, 10.008, 10.559], [2.891, 8.953, 12.675], [8.03, 8.326, 7.645], [4.48, 5.562, 10.131], [1.516, 6.285, 6.228], [6.524, 0.978, 14.148], [10.456, 1.176, 13.058], [4.183, 9.732, 8.144], [5.742, 2.41, 11.823], [0.881, 2.665, 6.012], [4.234, 6.1, 6.089], [9.206, 9.207, 9.525], [7.41, 8.069, 16.224], [3.175, 0.07, 10.693], [3.139, 6.424, 9.864], [3.01, 3.944, 6.619], [10.464, 6.344, 6.768], [6.355, 4.455, 5.404], [4.367, 0.51, 7.182], [9.903, 5.13, 12.148], [0.096, 2.869, 12.897], [5.942, 5.691, 9.452], [2.219, 2.569, 6.931], [7.271, 3.165, 5.819], [0.39, 2.095, 9.163], [6.401, 7.171, 9.921], [9.401, 7.14, 5.762], [5.075, 1.674, 8.085], [5.492, 9.554, 18.0], [9.147, 9.968, 23.397], [0.053, 5.336, 15.539], [5.833, 1.737, 18.278], [5.647, 8.504, 22.004], [9.011, 5.652, 19.695], [2.147, 0.727, 21.817], [2.148, 3.252, 22.006], [7.398, 0.761, 23.773], [7.348, 8.3, 18.33], [0.348, 7.105, 20.013], [0.398, 4.537, 20.07], [7.396, 7.386, 22.294], [3.896, 6.012, 23.765], [5.55, 7.031, 18.243], [8.872, 6.76, 15.892], [2.148, 9.969, 23.399], [3.898, 8.82, 23.825], [9.145, 0.721, 21.814], [5.661, 0.429, 19.76], [5.885, 4.192, 17.841], [4.87, 5.806, 14.772], [7.565, 2.824, 16.11], [7.396, 7.083, 20.13], [7.536, 2.952, 18.416], [3.898, 0.762, 23.769], [2.148, 8.502, 22.006], [5.244, 3.163, 14.203], [5.648, 5.978, 21.812], [2.096, 5.66, 19.683], [3.897, 2.137, 22.298], [9.147, 3.247, 22.009], [5.647, 4.721, 23.394], [7.394, 3.571, 23.824], [3.896, 7.388, 22.296], [0.303, 3.128, 18.6], [7.396, 8.82, 23.821], [0.532, 8.488, 18.531], [3.938, 1.834, 20.042], [0.399, 3.568, 23.824], [7.308, 4.491, 19.895], [5.648, 9.97, 23.397], [9.149, 8.499, 22.006], [0.395, 6.01, 23.774], [9.142, 0.352, 19.717], [3.93, 9.772, 20.023], [9.151, 5.971, 21.813], [4.047, 2.777, 17.941], [2.142, 5.976, 21.815], [3.898, 3.571, 23.823], [2.081, 2.135, 18.211], [0.792, 5.151, 13.71], [0.397, 7.382, 22.299], [9.287, 1.72, 18.234], [5.58, 5.586, 19.615], [8.663, 6.707, 17.996], [0.398, 8.818, 23.825], [7.397, 6.012, 23.765], [2.433, 6.266, 15.596], [2.147, 4.72, 23.397], [7.396, 2.134, 22.299], [7.338, 9.783, 19.822], [3.817, 7.025, 20.177], [0.398, 2.134, 22.298], [5.647, 3.254, 22.003], [0.472, 9.905, 20.001], [3.766, 4.546, 19.368], [7.49, 1.807, 20.169], [5.65, 0.728, 21.817], [9.147, 4.719, 23.398], [0.395, 0.759, 23.769], [9.223, 9.291, 18.279], [5.055, 8.825, 15.158], [6.05, 4.127, 15.745], [2.196, 0.594, 19.68], [7.331, 5.572, 15.416], [4.182, 1.392, 16.478], [9.56, 1.049, 14.388], [4.101, 0.861, 13.12], [2.226, 7.027, 18.091], [5.742, 7.519, 12.543], [2.218, 9.603, 18.154], [1.315, 4.852, 17.74], [2.617, 4.458, 13.855], [3.889, 8.345, 18.596], [9.285, 7.298, 12.014], [9.141, 4.229, 18.189], [8.018, 1.307, 15.205], [0.265, 7.47, 16.678], [1.779, 7.82, 12.024], [6.182, 7.379, 14.49], [7.469, 0.216, 16.432], [0.711, 7.046, 13.222], [5.557, 0.016, 16.088], [0.426, 1.872, 20.202]]}, "structure_after_r2SCAN": {"cell_angstrom": [10.5, 10.5, 29.0], "elements": "O Si O O O O O O O O O O O Si Si Si O O Si Si O O O O Si Si O Si Si O Si O Si O O O O Si O Si Si O O O Si O O O O O Si O O O O O O O Si O Si O Si O O Si Si Si Si O O O O Hf O O O Hf O O O Hf O O Hf O O Hf Hf O O Hf O O O O Hf O O O O Hf Hf O Hf O Hf Hf O Hf O O O Hf O O Hf O O Hf O O O Hf Hf O Hf O O O O Hf Hf O O Hf O O O O O Hf O O O Zr Zr O O O O O O O O O Zr Zr O Al O Al Zr O O Zr O", "tags": "10011000111011110011001000001110011011000111110101101001111000011100110012112122211122112221111112212122222121121222112122112111221221122111222111111111111111111111111", "positions_angstrom": [[7.824, 8.57, 11.67], [8.002, 7.991, 6.061], [7.133, 3.147, 7.432], [8.806, 6.631, 10.09], [2.135, 6.266, 11.119], [8.863, 3.274, 5.524], [6.727, 7.056, 5.674], [1.797, 2.548, 8.511], [0.379, 8.682, 11.293], [1.503, 0.607, 12.814], [3.37, 7.991, 9.813], [3.029, 1.208, 6.597], [9.637, 0.448, 11.737], [6.352, 8.165, 11.145], [9.705, 3.506, 11.655], [3.498, 4.637, 14.812], [7.755, 9.486, 5.399], [6.931, 1.698, 5.175], [5.402, 1.657, 13.157], [2.909, -0.067, 12.285], [6.109, 5.636, 7.807], [7.339, 0.576, 7.535], [10.418, 3.07, 10.304], [2.779, 5.827, 8.412], [5.842, 5.8, 6.22], [6.678, 1.872, 8.302], [9.803, 2.257, 7.98], [6.895, 0.259, 5.976], [4.051, 9.456, 9.765], [3.795, 3.721, 16.116], [1.221, 5.608, 16.439], [10.271, 7.116, 8.192], [10.006, 3.238, 6.661], [0.523, 0.516, 9.621], [8.406, 7.011, 13.75], [5.298, 10.439, 5.979], [6.72, 4.427, 10.145], [6.891, 3.007, 10.894], [10.113, 4.796, 7.107], [2.876, 5.554, 6.813], [8.895, 7.682, 8.85], [7.258, 1.914, 9.771], [8.165, 3.139, 11.876], [5.474, 9.417, 10.568], [10.154, 9.97, 10.518], [2.879, 8.875, 12.651], [8.03, 8.326, 7.645], [4.504, 5.533, 10.127], [1.516, 6.285, 6.228], [6.544, 0.759, 13.91], [10.472, 1.095, 12.996], [4.183, 9.732, 8.144], [5.697, 2.329, 11.705], [0.881, 2.665, 6.012], [4.234, 6.1, 6.089], [9.188, 9.184, 9.526], [7.348, 7.57, 16.057], [3.133, 0.001, 10.639], [3.157, 6.38, 9.87], [3.01, 3.944, 6.619], [10.464, 6.344, 6.768], [6.355, 4.455, 5.404], [4.367, 0.51, 7.182], [9.943, 5.054, 12.048], [0.07, 2.782, 12.856], [5.957, 5.677, 9.436], [2.219, 2.569, 6.931], [7.271, 3.165, 5.819], [0.395, 2.052, 9.141], [6.411, 7.178, 9.83], [9.401, 7.14, 5.762], [5.075, 1.674, 8.085], [5.435, 9.007, 17.737], [9.085, 9.32, 23.115], [0.027, 4.907, 15.232], [5.757, 1.14, 17.938], [5.585, 7.856, 21.722], [8.975, 5.045, 19.416], [2.085, 0.079, 21.535], [2.086, 2.604, 21.724], [7.336, 0.113, 23.491], [7.286, 7.707, 18.106], [0.304, 6.487, 19.745], [0.366, 3.909, 19.786], [7.334, 6.737, 22.012], [3.834, 5.364, 23.483], [5.498, 6.448, 17.978], [8.885, 6.34, 15.637], [2.086, 9.321, 23.117], [3.836, 8.172, 23.543], [9.083, 0.073, 21.532], [5.592, -0.156, 19.465], [5.823, 3.656, 17.675], [4.872, 5.491, 14.657], [7.491, 2.407, 15.969], [7.329, 6.454, 19.86], [7.476, 2.376, 18.175], [3.836, 0.114, 23.487], [2.086, 7.854, 21.724], [5.225, 2.947, 14.088], [5.586, 5.33, 21.53], [2.046, 5.052, 19.396], [3.835, 1.489, 22.016], [9.085, 2.599, 21.727], [5.586, 4.073, 23.112], [7.332, 2.923, 23.542], [3.834, 6.74, 22.014], [0.249, 2.529, 18.304], [7.334, 8.171, 23.539], [0.472, 7.903, 18.296], [3.889, 1.22, 19.759], [0.337, 2.92, 23.542], [7.273, 3.891, 19.662], [5.586, 9.322, 23.115], [9.087, 7.85, 21.724], [0.333, 5.362, 23.492], [9.086, -0.244, 19.435], [3.873, 9.165, 19.756], [9.089, 5.323, 21.531], [3.965, 2.247, 17.633], [2.08, 5.328, 21.533], [3.836, 2.923, 23.542], [2.034, 1.555, 17.941], [0.957, 5.005, 13.474], [0.335, 6.734, 22.017], [9.218, 1.138, 17.969], [5.532, 4.997, 19.362], [8.665, 6.156, 17.738], [0.336, 8.17, 23.543], [7.335, 5.364, 23.483], [2.352, 5.757, 15.261], [2.085, 4.072, 23.115], [7.334, 1.486, 22.017], [7.272, 9.184, 19.565], [3.754, 6.427, 19.892], [0.336, 1.485, 22.016], [5.585, 2.606, 21.721], [0.418, 9.299, 19.753], [3.702, 3.95, 19.127], [7.398, 1.184, 19.887], [5.588, 0.08, 21.535], [9.086, 4.071, 23.116], [0.333, 0.111, 23.487], [9.171, 8.72, 18.025], [5.057, 8.492, 14.95], [6.076, 3.817, 15.622], [2.138, -0.003, 19.399], [7.411, 5.129, 15.095], [4.091, 1.002, 16.111], [9.61, 0.872, 14.325], [4.101, 0.724, 13.02], [2.196, 6.429, 17.794], [5.722, 7.341, 12.388], [2.154, 9.02, 17.896], [1.235, 4.291, 17.437], [2.729, 4.109, 13.496], [3.841, 7.768, 18.315], [9.295, 7.228, 11.947], [9.084, 3.641, 17.936], [7.999, 0.967, 15.003], [0.267, 6.978, 16.422], [1.762, 7.76, 12.007], [6.181, 7.04, 14.298], [7.474, -0.241, 16.115], [0.69, 6.96, 13.175], [5.544, -0.356, 15.903], [0.361, 1.255, 19.908]]}, "run_times": ["melt and quench of 2 cells with the learned potential PET-MAD, 64 runs (167 atoms): 2,811 to 7,148 s each on 4 vCPUs (AMD EPYC, Intel Xeon).", "r²SCAN relaxation, 128 runs (167 atoms): 130 to 963 s each on 16 vCPUs (AMD EPYC, Intel Xeon).", "HSE06 single point, 4 runs (167 atoms): 444 to 1,041 s each on 16 vCPUs (AMD EPYC, Intel Xeon)."]}